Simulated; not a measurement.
{"formula": "RbHg2S2Br", "space_group": "P2_1/m", "property": "relaxed structure and formation energy", "method": {"name": "r²SCAN+rVV10", "program": "dft", "known_error": "On layered crystals in our tests, it missed measured formation enthalpies by 0.08 eV per atom and volumes by 1.9% on average. Its competing phases and elements may have used any of our builds. Put on one zero, their energies agreed within 0.13 meV per atom in nine of ten, but about one magnetic run in fifty ended in another state."}, "notes": ["A learned potential took the relaxation's first steps, and DFT finished it. No distortion of lower symmetry was looked for, except any that an order of spins or orbitals brings, so the crystal may be unstable against one.", "The values with spin–orbit coupling rest on a further run, with no atom moved. All the others leave it out.", "The hull is built from a list of measured and predicted phases of these elements, in the same method. Most of those were relaxed by a learned potential and then loosely by DFT, which in a few left the potential's cell as it was.", "A label such as S1 counts that element's sites, in the structure's order.", "Our list of phases has no other structure of this formula, so none was compared.", "The gap in r²SCAN+rVV10 is typically 20 to 30% too narrow, by our tests."], "structure": {"cell": {"a": 6.695, "b": 6.774, "c": 9.334, "beta": 108.94}, "sites": [["Rb", "2e", 0.2158, 0.25, 0.0113], ["Hg", "4f", 0.3047, 0.5027, 0.6341], ["S", "2e", 0.065, 0.25, 0.6371], ["S", "2e", 0.4563, 0.25, 0.382], ["Br", "2e", 0.7342, 0.25, 0.0504]], "relaxed_in": "r²SCAN+rVV10", "before_relaxation": {"source": "a calculated one from the Alexandria database", "space_group": "P2_1/m", "cell": {"a": 6.9, "b": 6.947, "c": 9.751, "beta": 106.28}, "sites": [["Rb", "2e", 0.2327, 0.25, 0.0207], ["Hg", "4f", 0.2979, 0.5031, 0.6368], ["S", "2e", 0.0739, 0.25, 0.6517], ["S", "2e", 0.4738, 0.25, 0.3841], ["Br", "2e", 0.7518, 0.25, 0.0606]]}}, "values": {"formation_energy_eV_per_atom": -0.739, "energy_above_hull_meV_per_atom": 84, "cohesive_energy_eV_per_atom": 2.4, "band_gap_eV": 2.72, "gap_is_direct": false, "least_direct_gap_eV": 2.97, "density_g_per_cm3": 5.23, "volume_Å3_per_atom": 33.37, "magnetic_order": "none", "formation_energy_with_spin_orbit_eV_per_atom": -0.744, "band_gap_with_spin_orbit_eV": 2.72, "least_direct_gap_with_spin_orbit_eV": 2.98, "dimensions_of_bonding": 2, "is_polar": false, "nearest_neighbours_Å": {"Hg–S": 2.35, "Rb–S": 3.31, "Rb–Br": 3.36}, "neighbours": {"Rb": "2 S at 3.31 Å and 4 Br (1 at 3.36, 1 at 3.37 and 2 at 3.47 Å) [RbS₂Br₄ octahedron, angles 76 to 100°]", "Hg": "2 S at 2.35 Å (177° apart) [2 more S at 3.32 to 3.36 Å]", "S1": "2 Hg at 2.35 Å (93° apart) and 1 Rb at 3.31 Å", "S2": "2 Hg at 2.35 Å (91° apart) and 1 Rb at 3.31 Å", "Br": "4 Rb (1 at 3.36, 1 at 3.37 and 2 at 3.47 Å)"}, "shortest_distances_of_other_pairs_Å": {"Hg–Hg": 3.35}, "lowest_mixture_of_other_formulas": [{"formula": "HgS", "space_group": "P3_221", "share_of_atoms": 0.667, "formation_energy_eV_per_atom": -0.242, "structure_is_from": "the Materials Project"}, {"formula": "RbBr", "space_group": "Pm-3m", "share_of_atoms": 0.333, "formation_energy_eV_per_atom": -1.985, "structure_is_from": "the Materials Project"}], "energy_above_that_mixture_meV_per_atom": 84}, "notes_on_the_results": {"notes": ["The strongest bonds, judged by their lengths, form layers, and the shortest contact between those is Hg–S at 3.32 Å.", "The formation energy is relative to bcc Rb, solid Hg, orthorhombic S₈ and solid Br₂.", "The RbBr in the mixture lies 3 meV per atom below its usual form, which is in space group Fm-3m (COD 9009737).", "No moments survive from a start with parallel spins.", "The band gap is indirect, from a point near k = (0.54, 0, −0.3) to Γ. The least direct gap lies at Γ. Here k is in the reciprocal axes of the conventional cell."]}, "run_times": {"relaxation_and_ground_state": ["The learned potential PET-MAD, first guess at the structure, which DFT may not use (12 atoms): 9 s on 4 vCPUs (Intel Xeon).", "r²SCAN+rVV10 single point, 2 runs (12 atoms): 7 s (18 k-points) and 15 s (24 k-points, spin-polarised) on 4 vCPUs (Intel Xeon).", "r²SCAN+rVV10 relaxation, 2 runs (12 atoms): 9 s (96 k-points, 2 steps) and 20 s (24 k-points, 8 steps) on 16 vCPUs (Intel Xeon).", "r²SCAN+rVV10 single point with band energies (12 atoms, 24 k-points, bands at 84 k-points): 16 s on 16 vCPUs (Intel Xeon).", "r²SCAN+rVV10 single point with band energies, 3 runs (12 atoms, 24 k-points): from 16 s to 18 s (both of those: bands at 10 k-points) on 4 vCPUs (Intel Xeon), summing to 51 s.", "r²SCAN+rVV10+SOC single point with band energies (12 atoms, 18 k-points, bands at 14 k-points): 14 s on 16 vCPUs (Intel Xeon).", "Together these used 21 vCPU-minutes."]}}